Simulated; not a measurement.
{"formula": "Ba4AuBi2As2", "space_group": "C2/m", "property": "optical response and colour of a metal", "method": {"name": "r²SCAN+rVV10", "program": "dft", "known_error": "In our tests on 21 metals, its reflectance near 633 nm missed the measured one by 4 percentage points in the median, but by 19 to 28 in copper, TiN and AuAl₂, and in an earlier test by 38 in VN."}, "notes": ["The spectrum is that of independent particles, without local fields or spin–orbit coupling. The free electrons' damping isn't calculated, but taken as 0.1 eV. The transitions between bands are smeared by 0.1 eV, and their lifetimes, which would smooth peaks and dips, are left out.", "A reflectance is a flat surface's at normal incidence, and the colour is that of its mirror reflection in daylight. They and ε are means over polarisations. The film is free-standing and has that mean ε, and the sunlight is AM1.5G. The sphere is far smaller than the wavelength, and a value for a range is a mean over photon energy.", "The lowest plasmon is taken as the first energy at which ε₁ rises through zero with an ε₂ under 2, or under 5 if that zero is sharp. The strongest peak of energy loss can lie far higher."], "caution": "Some of these results are doubtful; see the notes after them.", "values": {"unscreened_plasma_energy_of_free_electrons_eV": 1.73, "least_unscreened_plasma_energy_over_polarisations_eV": 0.25, "polarisation_of_plasmon_and_onset": "in the direction in which the crystal conducts best", "lowest_plasmon_eV": 0.74, "interband_onset_eV": 0.73, "width_of_clear_window_above_plasmon_eV": 0.0, "reflectance_percent": {"450 nm": 43, "550 nm": 40, "633 nm": 39, "650 nm": 39}, "permittivity_at_633_nm": {"ε1": 12, "ε2": 11}, "interband_ε2": {"0.5 eV": 0.15, "0.75 eV": 1.2, "1 eV": 3.1, "1.25 eV": 5.9, "1.5 eV": 9.5, "2 eV": 11, "3 eV": 12, "5 eV": 7.1}, "colour_CIELAB": {"L*": 70, "a*": -1, "b*": -3, "C*": 3}, "sunlight_absorbed_by_an_opaque_piece_percent": 61, "daylight_through_a_10_nm_film_percent": 33, "width_of_hyperbolic_range_eV": 0.37, "absorption_of_a_small_sphere_in_water_um2_per_um3": {"400 to 700 nm": 12, "700 to 1350 nm": 3.0}, "mean_interband_ε2_from_800_to_2500_nm": 4.0}, "structure": {"cell": {"a": 13.019, "b": 9.099, "c": 5.36, "beta": 94.6}, "sites": [["Ba", "8j", 0.1414, 0.2359, 0.732], ["Au", "2a", 0, 0, 0], ["Bi", "4i", 0.4336, 0, 0.7562], ["As", "4i", 0.172, 0, 0.2421]], "relaxed_in": "r²SCAN+rVV10", "starting_structure": "a calculated one from the Alexandria database"}, "ground_state": {"method": "r²SCAN+rVV10", "program": "dft", "energy_above_hull_meV_per_atom": 103, "magnetic_order": "none"}, "notes_on_the_results": {"notes": ["The free electrons' plasma energy is 1.73 eV (2.9 along c, 0.5 perpendicular to the bc plane and 0.3 along b). The plasmon is given for light polarised in the direction in which the crystal conducts best. With the transitions between bands, the lowest plasmon lies at 0.74 eV, where that polarisation's ε₁ rises through zero and ε₂, with the free electrons' part, is 3.1. With such a loss a zero counts only if its width is under a fifth of its energy, and this one's width is 0.13 eV, which depends on the assumed damping.", "Up to 8 eV, the mean ε₂ of the transitions between bands has a local peak of 16 at 2.6 eV. For light polarised in the direction in which the crystal conducts best, the ε₂ of the transitions between bands first reaches 1 at 0.73 eV. It is over 1 at the plasmon, so no clear window, in which it would stay under 1, opens there.", "At 633 nm, depending on the polarisation, the reflectance runs from 35 to 43%, a contrast of 8 points.", "Between 0.5 and 5 eV, a small sphere of it in water absorbs with its most prominent peak at 0.68 eV, where its cross-section for each volume is 7.1 μm² per μm³ and ε is −3.3 + 3.5i for the polarisation that absorbs most. By 5 eV that cross-section has risen further, to 67. The sphere's plasmon needs ε₁ near −3.5 and a small ε₂.", "From 0.3 eV, the lowest energy that is looked at, to 0.67 eV the crystal is hyperbolic: ε₁ is negative for one polarisation and positive for another, and in both larger in size than ε₂. The loss matters least at 0.43 eV, where ε is −30 + 10i along c and 12 + 0.09i along b. Its upper end is set by the negative ε₁, and just beyond it ε is −3.3 + 3.5i at 4° from c.", "Its free electrons move almost only along one direction. Such a metal often opens a gap by a Peierls distortion, which needs a larger cell or less symmetry than the relaxation allows."]}, "run_times": {"this_property": ["r²SCAN+rVV10 single point with independent-particle optics (9 atoms, 192 k-points, 164 bands, k·p interpolation between the k-points): 38 s on 16 vCPUs (AMD EPYC)."]}}